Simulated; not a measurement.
{"material": "amorphous As₁₅Sb₆S₆₂Se₁₇", "family": "infrared chalcogenide glasses", "design": {"base": "S", "second": "Sb", "second_percent": 6, "third": "Se", "third_percent": 17, "fourth": "As", "fourth_percent": 15}, "nominal_atomic_percent": {"As": 15.0, "S": 62.0, "Sb": 6.0, "Se": 17.0}, "method": "One cell of this glass, which learned potentials quenched from the melt and DFT then relaxed. One cell's values scatter about the glass's. The melts were cooled under a load, which was chosen to bring six trial glasses near their measured densities. So fast a quench leaves more disorder than a real glass has, and the composition may really crystallise or unmix. VASP then calculated the cells in r²SCAN+rVV10 at one k-point, without spin. A cell counts as relaxed if no force is over 0.15 eV/Å. A learned potential proposes how the ions follow a strain or a field, and directions in which it slides are pinned. That can leave one cell's modulus a fifth too high. The moduli are Voigt's averages, an upper bound. Neighbours are counted within 0.4 Å of the sum of their covalent radii but not across four-membered rings, and their means are over the atoms. The mean bond length averages each kind of bond's median. The formation energy is from the elements' crystals and molecules, whose runs had their own cutoff and k-meshes, with no correction. The electrons' responses are plain r²SCAN's. The spectrum is of independent electrons on a finer mesh, with the empty bands raised by HSE06's shift. Tauc's line is fitted where α is 100,000 to 400,000 per cm. The index is at 1550 nm, from that spectrum alone. The index leaves out the defects' absorption, below the Tauc gap or under 0.25 eV in r²SCAN. A nearly gapless cell's index can be a fifth from the others'.", "check_against_measurements": {"summary": "Against measurements on chalcogenide films and glasses, this method's mean error, and its root-mean-square error in a change, were: density 3% low and 4% (32 cases, and 1 with no value); Young's modulus 14% low and 20% (32 cases); index 7% high and 11% (18 cases); dielectric constant κ 4% high and 24% (8 cases, and 2 with no value); Tauc gap 22% low and 29% (27 cases). Over amorphous materials of all sorts, they were 1% high and 2% for 50 bond lengths, and 1% high and 13% for 53 coordination numbers. Between like materials the Tauc gap did no better than predicting no change. There were too few cases to judge dielectric constant κ. No formation energy or thermal conductivity was compared.", "properties": {"density": {"bar": "met", "least_change_taken_as_resolved": "10%"}, "Young's modulus": {"bar": "missed, with an error in a change of 20%, against a bar of 13% and 44% for predicting no change", "least_change_taken_as_resolved": "22%"}, "refractive index": {"bar": "missed, with an error in a change of 11%, against a bar of 3.5% and 22% for predicting no change", "least_change_taken_as_resolved": "13%"}, "mean bond length": {"bar": "missed, with an error in a change of 2.7% among films, against a bar of 2% and 22% for predicting no change", "least_change_taken_as_resolved": "4%"}, "mean coordination number": {"bar": "missed, with an error in a change of 13% (15% among films), against a bar of 10% and 69% for predicting no change", "least_change_taken_as_resolved": "17%"}}, "failed": {"Tauc gap, between like materials": "an error in a change of 29%, against a bar of 9% and 24% for predicting no change"}}, "atoms_in_the_cell": {"As": 14, "S": 61, "Sb": 6, "Se": 17}, "density_g_per_cm3": 3.081, "youngs_modulus_gpa": 11.05, "mean_coordination": 2.204, "mean_bond_length_angstrom": 2.263, "formation_energy_ev_per_atom": 0.009, "static_dielectric_constant": 8.217, "refractive_index": 2.432, "tauc_gap_ev": 1.767, "bulk_modulus_gpa": 10.868, "shear_modulus_gpa": 4.153, "electronic_dielectric_constant": 5.774, "hse06_gap_between_levels_at_gamma_ev": 1.71, "failures": [], "structure_from_the_learned_potential": {"cubic_cell_side_angstrom": 13.72, "positions_angstrom": {"As": [[0.877, 5.889, 4.85], [5.13, 1.186, 13.483], [2.314, 2.516, 10.732], [0.447, 2.842, 7.899], [4.806, 11.585, 12.851], [1.915, 10.19, 9.783], [6.304, 9.305, 10.848], [5.086, 12.657, 6.564], [11.509, 9.332, 3.661], [8.308, 3.306, 1.699], [0.926, 9.1, 3.102], [11.628, 10.343, 11.498], [3.982, 5.345, 2.595], [1.111, 1.693, 4.655]], "S": [[6.68, 9.344, 4.12], [0.082, 7.526, 10.431], [9.229, 1.339, 2.354], [3.718, 10.818, 3.949], [1.312, 12.989, 7.937], [12.31, 12.863, 0.141], [11.025, 5.273, 0.9], [9.051, 0.042, 0.682], [10.404, 8.346, 0.038], [4.199, 3.818, 10.896], [8.032, 10.353, 5.306], [0.869, 4.027, 9.771], [11.638, 1.413, 5.167], [8.369, 7.067, 2.306], [12.811, 7.838, 2.573], [9.952, 6.47, 13.269], [9.633, 6.165, 8.686], [7.457, 12.99, 10.267], [4.943, 3.867, 1.194], [9.448, 11.536, 8.1], [13.571, 9.954, 12.632], [9.123, 2.779, 9.648], [12.461, 4.312, 13.525], [5.746, 2.463, 6.707], [5.922, 12.93, 0.542], [10.425, 7.958, 5.166], [6.918, 6.522, 0.95], [4.373, 0.477, 11.439], [9.037, 8.861, 1.674], [4.378, 8.138, 8.043], [0.144, 0.673, 8.881], [7.778, 5.518, 8.113], [3.341, 9.417, 11.17], [11.421, 6.211, 5.376], [8.63, 9.328, 10.776], [4.827, 9.404, 4.962], [9.451, 4.088, 3.616], [2.373, 5.043, 13.236], [13.139, 6.62, 6.44], [4.708, 3.438, 5.274], [11.966, 3.303, 7.671], [9.226, 13.243, 11.27], [12.878, 2.778, 4.216], [7.789, 13.652, 5.311], [8.48, 3.606, 5.303], [11.887, 13.534, 3.956], [2.779, 12.342, 9.227], [1.971, 5.519, 1.425], [12.184, 1.597, 11.099], [12.561, 1.028, 0.782], [2.079, 2.018, 2.583], [5.848, 13.576, 4.668], [6.2, 2.758, 2.405], [2.208, 7.624, 4.216], [4.442, 4.554, 8.989], [12.493, 11.962, 10.188], [8.642, 12.065, 4.337], [2.166, 5.335, 6.647], [11.051, 11.368, 6.858], [3.122, 10.971, 0.634], [3.29, 0.437, 2.343]], "Sb": [[11.025, 4.31, 9.73], [6.307, 1.551, 10.333], [3.745, 6.79, 10.001], [10.512, 0.696, 9.524], [10.975, 2.338, 13.085], [12.993, 10.601, 8.196]], "Se": [[4.369, 1.032, 7.685], [13.579, 7.753, 12.613], [10.401, 12.13, 1.132], [0.322, 13.128, 4.416], [4.973, 7.333, 1.57], [7.181, 2.236, 12.656], [13.444, 10.094, 4.955], [8.983, 9.358, 8.618], [11.859, 8.452, 9.739], [1.767, 2.846, 13.036], [6.117, 6.917, 11.022], [4.298, 5.482, 6.069], [2.119, 12.878, 0.762], [2.948, 12.129, 5.564], [6.364, 9.801, 13.208], [7.638, 5.617, 5.938], [2.375, 8.969, 7.696]]}}, "structure_relaxed_by_dft": {"cubic_cell_side_angstrom": 13.987, "positions_angstrom": {"As": [[0.849, 5.951, 5.265], [5.168, 1.448, 13.402], [2.364, 2.888, 11.456], [0.812, 2.643, 8.479], [4.514, 11.982, 13.101], [2.077, 10.534, 9.903], [6.23, 9.713, 11.066], [5.843, 12.975, 6.618], [12.041, 9.257, 3.092], [8.214, 3.393, 1.691], [1.289, 8.944, 3.198], [11.83, 10.494, 11.732], [4.313, 5.656, 2.657], [1.096, 1.744, 4.958]], "S": [[6.159, 9.42, 3.958], [0.271, 7.801, 10.845], [9.325, 1.513, 2.326], [3.989, 11.955, 3.746], [1.634, 13.31, 8.307], [12.094, 13.089, 0.048], [10.794, 5.362, 0.729], [8.853, 13.961, 0.929], [10.711, 8.51, 0.214], [4.128, 4.317, 11.694], [7.698, 9.887, 5.252], [0.943, 4.142, 10.186], [11.693, 1.353, 4.899], [8.251, 7.422, 2.088], [13.527, 7.701, 2.405], [10.187, 6.773, 13.31], [10.205, 6.118, 8.467], [7.884, 13.57, 10.085], [4.863, 3.821, 1.441], [9.617, 11.294, 8.317], [13.763, 10.264, 12.918], [9.528, 2.814, 9.556], [12.415, 4.37, 13.93], [5.923, 2.586, 6.798], [5.597, 13.439, 0.458], [10.741, 8.014, 4.558], [6.966, 6.628, 0.68], [4.713, 0.701, 11.313], [8.949, 9.132, 1.259], [4.363, 8.358, 8.077], [0.561, 0.561, 9.574], [8.251, 5.584, 8.129], [3.349, 9.526, 11.328], [11.683, 6.322, 5.129], [8.585, 9.825, 11.32], [4.346, 10.12, 4.604], [9.461, 4.276, 3.501], [1.917, 5.41, 13.984], [13.148, 6.82, 6.514], [4.56, 3.42, 5.565], [12.669, 3.131, 7.89], [9.477, 13.647, 11.375], [13.078, 2.789, 4.393], [8.877, 13.013, 5.338], [8.607, 3.675, 5.223], [12.456, 13.677, 4.067], [3.208, 12.5, 9.348], [2.084, 5.696, 1.983], [12.48, 1.749, 11.327], [12.711, 0.923, 0.698], [1.427, 1.764, 2.681], [7.099, 13.971, 5.027], [6.198, 2.786, 2.595], [2.283, 7.637, 4.749], [4.664, 4.504, 9.725], [12.645, 12.016, 10.25], [8.855, 11.28, 4.242], [2.036, 5.379, 7.148], [11.121, 10.763, 7.079], [3.03, 11.256, 0.727], [3.002, 0.651, 2.092]], "Sb": [[11.466, 4.29, 9.751], [6.712, 1.839, 10.391], [3.83, 6.999, 10.115], [10.912, 0.73, 9.695], [11.15, 2.295, 13.326], [13.173, 10.444, 8.451]], "Se": [[5.011, 0.936, 7.963], [13.957, 8.07, 13.009], [10.397, 12.506, 1.404], [0.257, 13.551, 5.414], [4.929, 7.364, 1.048], [7.388, 2.283, 12.867], [13.718, 10.265, 4.525], [9.271, 9.275, 9.344], [12.147, 8.479, 10.17], [1.483, 3.212, 13.661], [6.231, 7.319, 11.05], [4.137, 5.416, 6.475], [1.856, 13.08, 0.792], [3.775, 13.31, 5.494], [6.131, 10.224, 13.428], [7.789, 5.652, 6.008], [2.341, 9.19, 7.854]]}}, "run_times": ["melt and quench on a learned NEP in LAMMPS, and an anneal on PET-MAD-S 1.6, 6 runs (98 to 102 atoms): 876 to 1,214 s each on 4 vCPUs (AMD EPYC, Intel Xeon).", "r²SCAN+rVV10 relaxation in VASP, 6 runs (98 to 102 atoms): 852 to 2,807 s each on 16 vCPUs (AMD EPYC).", "r²SCAN response to a field in VASP, 2 runs (98 atoms): 1,120 to 3,009 s each on 16 vCPUs (AMD EPYC, Intel Xeon).", "r²SCAN+rVV10 force constants in VASP, 2 runs (98 atoms): 555 to 764 s each on 16 vCPUs (AMD EPYC).", "r²SCAN+rVV10 elastic constants in VASP, 6 runs (98 to 102 atoms): 629 to 1,572 s each on 16 vCPUs (AMD EPYC, Intel Xeon).", "HSE06 levels in VASP, 4 runs (98 to 102 atoms): 156 to 414 s each on 16 vCPUs (AMD EPYC, Intel Xeon).", "r²SCAN optical spectrum in VASP, 4 runs (98 to 102 atoms): 546 to 1,190 s each on 16 vCPUs (AMD EPYC, Intel Xeon).", "r²SCAN response to a field in VASP, with no result, 2 runs: 91 to 102 s each on 16 vCPUs (AMD EPYC, Intel Xeon)."]}